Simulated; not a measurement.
{"formula": "MoO(OH)", "space_group": "P2_1/m", "property": "electric field gradients and quadrupole couplings", "method": {"name": "r²SCAN+U+rVV10 (U = 2.7 eV on Mo)", "program": "dft", "known_error": "In our tests on 74 crystals, none a known magnet or with a U, 83 quadrupole couplings lay typically 10% from the measured ones, but small ones can be far off, and in four salts with nearly degenerate d orbitals Fe's Mössbauer splittings were mostly 1.6 to 3 times too large."}, "notes": ["The gradients are for atoms at rest. Vzz is the tensor's principal value of largest size. A coupling is the size of eQVzz/h, for the isotope's tabulated quadrupole moment Q (Stone, IAEA, INDC(NDS)-0833, 2021). A site's number counts its element's sites in the structure's order.", "The gradients are those of the magnetic state, whose order, uneven filling of the orbitals or slight distortion can give a site a gradient or an asymmetry that the structure's symmetry forbids. Where it makes a site's atoms differ, the largest is given. An NQR line leaves out the hyperfine field of that order, which would split it.", "Our tests had no ²H. Where water or a CH₃, NH₃ or NH₄ group turns, a measured coupling is an average, and can be far smaller.", "The remaining notes are on the crystal's structure and ground state.", "r²SCAN+U+rVV10 can choose the wrong magnetic order, or give one to a crystal that really has none."], "caution": "Some of these results are doubtful; see the notes after them.", "values": {"sites": {"Mo": {"Vzz_1e21_V_per_m2": 4.28, "asymmetry": 0.41, "isotope": "95Mo", "quadrupole_coupling_size_MHz": 2.27, "highest_NQR_line_MHz": 0.662}, "O1": {"Vzz_1e21_V_per_m2": 5.57, "asymmetry": 0.0, "Vzz_axis": "towards a neighbouring H", "isotope": "17O", "quadrupole_coupling_size_MHz": 3.45, "highest_NQR_line_MHz": 1.03}, "O2": {"Vzz_1e21_V_per_m2": -0.94, "asymmetry": 0.91, "Vzz_axis": "at 14° to the line to its nearest atom, an H", "isotope": "17O", "quadrupole_coupling_size_MHz": 0.579, "highest_NQR_line_MHz": 0.156}, "H": {"Vzz_1e21_V_per_m2": 1.65, "asymmetry": 0.01, "isotope": "2H", "quadrupole_coupling_size_MHz": 0.114, "highest_NQR_line_MHz": 0.086}}}, "structure": {"cell": {"a": 4.877, "b": 3.303, "c": 5.554, "beta": 111.36}, "sites": [["Mo", "2e", 0.003, 0.25, 0.2433], ["O", "2e", 0.2274, 0.25, 0.661], ["O", "2e", 0.7752, 0.25, 0.8392], ["H", "2e", 0.4568, 0.25, 0.7361]], "relaxed_in": "r²SCAN+U+rVV10 (U = 2.7 eV on Mo)", "starting_structure": "a calculated one from the Alexandria database"}, "ground_state": {"method": "r²SCAN+U+rVV10", "program": "dft", "energy_above_hull_meV_per_atom": 0, "magnetic_order": "antiferromagnetic"}, "notes_on_the_results": {"notes": ["By Löwdin's projections, O1's p orbital along the axis of Vzz holds 1.57 electrons, and the two across it 1.75 each on average; O2's p orbital along the axis of Vzz holds 1.67 electrons, and the two across it 1.68 each on average. These counts move charge from anions to cations, so they compare only between sites with like neighbours, and to about 0.03 electron. In our tests an imbalance of under 0.2 electron followed the gradient poorly.", "Where the asymmetry is near 1, Vzz's sign and axis say little.", "The remaining notes are on the crystal's structure and ground state.", "A U works against bonds between atoms of Mo or W, and favours moments in their place. In this crystal, atoms of Mo or W have moments, and their polyhedra share edges or faces. Not all such neighbours really bond. But if these do, their moments, their couplings and the gap may be false, and a form with shorter bonds may be more stable. An oxide may also seem much more stable than it is: of 36 with such moments, the U lowered the energy above the hull in 28, and by over 100 meV per atom in 11.", "The gap in r²SCAN+U+rVV10 may be too narrow, but a U on Mo or W can also open a gap in a crystal that is really a metal."]}, "run_times": {"this_property": ["r²SCAN+U+rVV10 single point with electric field gradients (16 atoms, 252 k-points, spin-polarised): 12 s on 16 vCPUs (AMD EPYC).", "r²SCAN+U+rVV10 single point (16 atoms, 252 k-points, spin-polarised): 14 s on 16 vCPUs (AMD EPYC).", "Together these used 6.9 vCPU-minutes."]}}